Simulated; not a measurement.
{"formula": "BaCa2MgSi2O8", "space_group": "P-3", "property": "band gap under pressure", "method": {"name": "r²SCAN, from cells of slightly less and more volume with the shape and atoms relaxed, at 0 K", "program": "dft", "known_error": "In our tests of r²SCAN on nine mostly stiff crystals without moments, the gap's dE/d ln V was on average 1.0 eV from the measured one and its dE/dP 7 meV per GPa, though a soft crystal's error per GPa can be many times that."}, "notes": ["The remaining notes are on the crystal's structure and ground state.", "The gap in r²SCAN is typically 20 to 30% too narrow, by our tests."], "caution": "The crystal's structure or ground state is in some doubt; see the notes after the results.", "structure": {"cell": {"a": 5.426, "c": 6.8}, "sites": [["Ba", "1a", 0, 0, 0], ["Ca", "2d", "1/3", "2/3", 0.3407], ["Mg", "1b", 0, 0, 0.5], ["Si", "2d", "1/3", "2/3", 0.7727], ["O", "2d", "1/3", "2/3", 0.0084], ["O", "6g", 0.1163, 0.3544, 0.6752]], "relaxed_in": "r²SCAN", "starting_structure": "a measured one from the Crystallography Open Database"}, "values": {"gap_slope_with_pressure_meV_per_GPa": 64.1, "gap_slope_with_log_volume_eV": -7.33, "least_direct_gap_slope_with_log_volume_eV": -7.39, "hydrostatic_bulk_modulus_GPa": 114}, "ground_state": {"method": "r²SCAN", "program": "dft", "energy_above_hull_meV_per_atom": 0, "band_gap_eV": 6.01, "magnetic_order": "none"}, "notes_on_the_results": {"notes": ["With 2% less and more volume (steps of 0.02 in ln V), and the shape and atoms relaxed, the pressure changes by +2.39 and −2.18 GPa, which is a bulk modulus of 114 GPa. Each 1% of volume changes a by 0.34% and c by 0.32%.", "The r²SCAN gap changes by +145 meV when squeezed and by −149 meV when stretched, so dE/d ln V is −7.33 eV and dE/dP is 64.1 meV per GPa.", "The least direct gap changes by +146 meV when squeezed and by −150 meV when stretched, so its dE/d ln V is −7.39 eV and its dE/dP is 64.6 meV per GPa.", "The remaining notes are on the crystal's structure and ground state.", "Learned potentials relaxed some other structures of this formula and put them higher, and DFT didn't calculate them, so one may still be lower."]}, "run_times": {"this_property": ["r²SCAN relaxation in a fixed cell, 5 runs (14 atoms, 294 k-points): from 8 s (1 step) to 41 s (6 steps) on 16 vCPUs, summing to 1.7 min.", "r²SCAN single point with band energies, 3 runs (14 atoms, 72 k-points, bands at 57 k-points): 7 s each on 4 vCPUs (AMD EPYC), summing to 21 s.", "Together these used 28 vCPU-minutes."]}}